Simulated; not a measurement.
{"material": "amorphous Hf₀.₅Ti₀.₅O₁.₇₁N₀.₁₉ on Ga₂AsSb", "family": "amorphous insulators on silicon, germanium and other cubic channels", "design": {"channel": "Ga2AsSb", "host": "Ti", "guest": "Hf", "share": 0.5, "nitrogen": 0.1}, "what": "band alignment of amorphous Hf₀.₅Ti₀.₅O₁.₇₁N₀.₁₉ and Ga₂AsSb(001), as the mean of 10 stacks", "method": "A stack is periodic, with two abrupt interfaces on Ga₂AsSb(001), and has no native oxide, interlayer, hydrogen or fixed charge. Both of the channel's faces end in Ga. The insulator has just enough extra anions to take the electrons of the faces' cut bonds. The channel is an unstrained, ordered cell of eight atoms, and not a random alloy. The insulator was melted and quenched between the faces by the learned potential PET-MAD, with every mass set to 25 u, under restraints that keep the channel whole, its back bonds free of anions, the anions apart and the film unpolarised. Then r²SCAN relaxed it for up to about eight steps at one k-point, with the channel's inner planes held, and lined up the two sides by the potentials at their atoms. The insulator's edges are medians over 6 cells of the glass alone, which PET-MAD quenched and r²SCAN relaxed. They are from PBE0 with 1/ε∞ of exact exchange, in one snapshot of PET-MAD's zero-point and 300 K vibrations. The channel's edges are HSE06's at r²SCAN's lattice, with the valence edge raised as spin–orbit coupling raises r²SCAN's. The code is our DFT code, but for the channel's lattice and spin–orbit shift and the glass's ε∞, which are VASP's. The optical permittivity is from r²SCAN in VASP.", "check_against_measurements": {"summary": "This method failed its check, against internal photoemission from one group on 12 channels and photoemission from seven groups on silicon. Between channels, a change in the insulator's conduction edge over the channel's valence edge was 0.68 eV off (root mean square), where 0.5 was allowed and predicting no change gives 0.70. A change of insulator was 0.69 eV off for electrons, against 0.64, and 0.87 for holes, against 0.92. Without silica, both were about twice as far off as predicting no change. Against internal photoemission, the conduction edges of insulators other than silica lay 0.5 eV too low on silicon, on average, and 0.5 eV too high on germanium. Barriers for holes were 0.7 eV too high on average, and Al₂O₃'s and HfO₂'s on silicon 0.9 to 2.3 eV too high. Nine of the alloy channels weren't compared, SiGe among them. The channel's gap, which the barrier for electrons subtracts, is unchecked, as are the density, the permittivity and the bonds.", "properties": {}}, "caveats": ["The potential feels no long-range field, and it sets where the ions near the interface end up, and so the interface's dipole. Melting eight pairs again in r²SCAN moved their mean barriers by up to 0.7 eV, and the standard errors leave that out.", "A stack has a gap if r²SCAN gives it over 0.3 eV at its one k-point. The others are averaged in, and the mean is unsound if they are the majority.", "By our own rule, a cell is partly crystallised if its cations' strongest Bragg peak is over half a perfect crystal's. Glassy ones have 0.15 to 0.4 of it, and some lie between.", "The hybrid's gaps of these glasses can miss those of real films by about 2 eV either way. Silica's is 9.9 eV against a measured 8.9 (Afanas'ev and Stesmans, 2000)."], "percent_of_stacks_with_a_gap": 100.0, "channel_gap_ev": 0.405, "values": {"electron_barrier_ev": 1.324, "hole_barrier_ev": 2.575, "insulator_gap_ev": 4.304, "density_g_cm3": 6.417, "optical_permittivity": 4.848}, "standard_errors_of_sampling": {"electron_barrier_ev": 0.105, "hole_barrier_ev": 0.111, "insulator_gap_ev": 0.124, "density_g_cm3": 0.095, "optical_permittivity": 0.081}, "standard_deviation_between_stacks_ev": 0.264, "with_the_glass_edges_from": {"r2scan": {"electron_barrier_ev": 0.688, "hole_barrier_ev": 1.937}, "hse06": {"electron_barrier_ev": 1.161, "hole_barrier_ev": 2.491}, "dielectric_dependent_pbe0_at_rest": {"electron_barrier_ev": 1.388, "hole_barrier_ev": 2.638}}, "partly_crystallised_but_counted_with_the_rest": {"stacks": "0 of 10", "cells_of_the_glass": "0 of 6"}, "definitions": "The barrier for holes is the channel's valence edge less the insulator's, and that for electrons is the insulator's conduction edge less the channel's. By our own rule, the glass's valence edge passes over one filled level for every 20 anions, which in oxides usually puts it 0.2 to 0.7 eV under the highest, and with nitrogen can put it further. Its conduction edge passes over up to as many empty levels that are spread over fewer than ten atoms.", "run_times": ["r²SCAN and HSE06 on the channel's crystal in our DFT code (8 atoms): 91 s on 16 vCPUs (AMD EPYC).", "melt, quench and vibrations of the glass with PET-MAD, 6 runs (99 atoms): 1,106 to 1,254 s each on 4 vCPUs (Intel Xeon).", "r²SCAN relaxation of the glass in our DFT code, 6 runs (99 atoms): 275 to 883 s each on 16 vCPUs (AMD EPYC, Intel Xeon).", "levels of the glass in our DFT code, once with HSE06 and twice with dielectric-dependent PBE0, 6 runs (99 atoms): 352 to 771 s each on 16 vCPUs (AMD EPYC).", "melt and quench of the insulator on the channel with PET-MAD, 10 runs (239 atoms): 547 to 1,084 s each on 16 vCPUs (AMD EPYC, Intel Xeon).", "r²SCAN relaxation of the stack in our DFT code, 10 runs (239 atoms): 339 to 561 s each on 16 vCPUs (AMD EPYC, Intel Xeon)."]}